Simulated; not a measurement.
{"material": "C2/m Ni₃Sn₄(001) on Fd-3m PrPt₂(100)", "family": "joints between two conductors", "design": {"substrate": "PrPt2", "film": "Ni3Sn4", "fit": 1}, "method": "One abrupt interface between two stoichiometric slabs in vacuum, at 0 K, with the film strained to the substrate. Indices are on the axes of each space group's standard setting. Each crystal was relaxed beforehand in r²SCAN+rVV10 in VASP. The learned potential PET-MAD ranked its faces and endings, and with D3 chose the arrangement, and but for magnetic metals and some other magnets set the film's thinning and inner displacements and each slab's far face, which DFT holds as they are. r²SCAN+rVV10 in our DFT code (PAW, 480 eV, dipole correction) relaxed up to 6 Å on each side of the interface, and the same atoms of each slab alone, for up to three pairs of endings. The values are those of the pair with the highest work of separation less the cost of its two cuts, which is the potential's less what the bare slabs gain in DFT.", "check_against_measurements": {"summary": "The works were compared with published values for 30 pairs. The 6 pairs of solid elements, whose values rest on estimated surface energies, were 0.27 J/m² off (root mean square), but the 24 of a metal on a carbide, nitride or boride, mostly measured as liquid drops and then raised by 28% (the median by which the solid metals' calculated surface energies exceed their liquids' measured surface tensions), were 1.3 J/m² too high on average, and their differences hardly beat predicting none (1.15 against 1.26 J/m²). The work functions of 41 faces, nearly all of elements, were 0.31 eV off, and 0.11 eV too low on average. Works between other compounds, and the distance, are unchecked. About a fifth of the library was added after this comparison: most of its magnets, ordered alloys and semimetals, every crystal of over 24 atoms, and those with Pr, Nd or a noble gas.", "properties": {"work of separation": {"bar": "missed, with an error in a change of 1.18 J/m², against a bar of 0.45 and 1.44 for predicting no change", "least_change_taken_as_resolved": "1.45 J/m²"}, "contact potential": {"bar": "missed, with an error in a change of 0.41 eV, against a bar of 0.30 and 0.82 for predicting no change", "least_change_taken_as_resolved": "0.45 eV"}}}, "warnings": ["The 4f electrons of Pr are held in the core, as for a trivalent atom, by pslibrary's PAW files with an added f projector that was set by agreement with VASP.", "Nothing tests how far the two crystals would react in time, or whether this interface could be grown. Other faces, endings or oxygen contents can give very different values."], "substrate": {"formula": "PrPt2", "space_group": "Fd-3m", "lattice_lengths_A": [7.769, 7.769, 7.769], "face": "(100)", "cells_in_the_ending": 1, "outer_planes_before_relaxing": "Pt₂, Pr at 1.0 Å, Pt₂ at 1.9 Å, Pr at 2.9 Å", "on_the_relaxed_bare_face": "each element's outermost atom lies at a depth of 0.0 Å for Pt and 0.5 Å for Pr", "bare_work_function_eV": 4.23}, "film": {"formula": "Ni3Sn4", "space_group": "C2/m", "lattice_lengths_A": [12.135, 4.041, 5.201], "face": "(001)", "cells_in_the_ending": 1, "outer_planes_before_relaxing": "NiSn, Sn at 0.7 Å, Ni at 1.7 Å, Sn at 2.6 Å", "on_the_relaxed_bare_face": "each element's outermost atom lies at a depth of 0.0 Å for Sn and 0.2 Å for Ni", "note": "The lattice lengths are the unstrained crystal's, and the bare levels the strained film's.", "bare_work_function_eV": 4.47}, "fit": "4 cells of Ni₃Sn₄(001) on 3 of PrPt₂(100), with [010] along [001], in 90.5 Å² and 138 atoms; the film is strained by −3.9% and −4.0% in the plane and +4.2% along its normal", "values": {"work_of_separation_J_per_m2": 2.7, "shortest_distance_across_A": 2.61, "contact_potential_eV": 0.24}, "standard_errors": {}, "definitions": {"work_of_separation_J_per_m2": "The energy to part the interface into two relaxed slabs, with the film still strained.", "shortest_distance_across_A": "The shortest distance between an atom of the substrate and one of the film.", "contact_potential_eV": "The film's work function less the substrate's, on the bare faces that join."}, "search": ["the learned potential PET-MAD, with D3's dispersion, relaxed 64 placings of 3 pairs of endings, and has a work of separation of 2.67 J/m² for this one", "PrPt₂ ends, before relaxing and in one cell of its face, in Pt₂, Pr at 1.0 Å, Pt₂ at 1.9 Å, Pr at 2.9 Å", "Ni₃Sn₄ ends, before relaxing and in one cell of its face, in NiSn, Sn at 0.7 Å, Ni at 1.7 Å, Sn at 2.6 Å", "the potential has no spin, and was given La in place of Pr"], "other_endings": ["in the same DFT with PrPt₂ ending in Pt, Pr at 1.0 Å, Pt₂ at 1.9 Å, Pr at 2.9 Å (the cut goes through a plane of Pt₂, and leaves it partly filled, with Pt), which ranks 0.43 J/m² behind: contact potential +0.79 eV and work of separation 2.32 J/m², with a bare work function of 3.68 eV for PrPt₂ and Ni–Pt nearest across (its joined cell's furthest atom, of Sn, moved 0.83 Å)", "in the same DFT with PrPt₂ ending in Pr, Pt₂ at 1.0 Å, Pr at 1.9 Å, Pt₂ at 2.9 Å, which ranks 0.50 J/m² behind: contact potential +1.79 eV and work of separation 2.10 J/m², with a bare work function of 2.68 eV for PrPt₂ and Ni–Pr nearest across (its joined cell's furthest atom, of Pr, moved 1.42 Å; less sure, for a rearranged joined cell and a rearranged bare slab)"], "bonding": "shortest distance across 2.61 Å (Ni–Pt, the film's atom first); contacts within 1.17 times their covalent radii and 0.7 Å of both atoms' shortest: Ni–Pt 8.8 per nm² at 2.61–2.79 Å, Sn–Pt 16.6 per nm² at 2.70–3.11 Å, Ni–Pr 2.2 per nm² at 2.92–3.00 Å, Sn–Pr 4.4 per nm² at 3.13–3.49 Å", "structure": {"cell_A": [[5.493, 5.493, 0.0], [-10.987, 5.493, 0.0], [0.0, 0.0, 40.32]], "symbols": "Pr Pt Pt Pr Pt Pt Pr Pt Pt Pr Pt Pt Pr Pt Pt Pr Pt Pt Pr Pt Pt Pr Pt Pt Pr Pt Pt Pr Pt Pt Pr Pt Pt Pr Pt Pt Pr Pt Pt Pr Pt Pt Pr Pt Pt Pr Pt Pt Pr Pt Pt Pr Pt Pt Ni Sn Sn Ni Sn Sn Ni Ni Sn Sn Ni Sn Sn Ni Ni Sn Sn Ni Sn Sn Ni Ni Sn Sn Ni Sn Sn Ni Ni Sn Sn Ni Sn Sn Ni Ni Sn Sn Ni Sn Sn Ni Ni Sn Sn Ni Sn Sn Ni Ni Sn Sn Ni Sn Sn Ni Ni Sn Sn Ni Sn Sn Ni Ni Sn Sn Ni Sn Sn Ni Ni Sn Sn Ni Sn Sn Ni Ni Sn Sn Ni Sn Sn Ni", "substrate_atoms": 54, "positions_from_the_learned_potential_A": [[-2.75, 8.25, 7.07], [-1.32, 5.49, 8.03], [-4.17, 5.5, 8.02], [-5.5, 8.24, 8.98], [-2.75, 6.88, 9.91], [-2.75, 9.6, 9.91], [-5.49, 5.5, 10.93], [-4.12, 8.24, 11.9], [-1.37, 8.24, 11.89], [-2.74, 5.47, 12.91], [-5.51, 9.6, 13.87], [-5.52, 6.88, 13.83], [-2.78, 8.27, 14.83], [-1.38, 5.48, 15.73], [-4.12, 5.53, 15.69], [-5.43, 8.28, 17.01], [-2.79, 6.87, 17.64], [-8.2, 4.11, 17.82], [2.74, 2.76, 7.07], [-6.81, 5.49, 8.03], [-9.67, 5.5, 8.02], [-0.0, 2.75, 8.98], [-8.24, 6.88, 9.91], [2.74, 4.11, 9.91], [0.0, 0.0, 10.93], [1.38, 2.75, 11.9], [-6.86, 8.24, 11.89], [-8.25, 5.52, 12.9], [0.03, 4.11, 13.86], [0.02, 1.38, 13.88], [2.73, 2.74, 14.93], [-6.86, 5.46, 15.74], [-9.61, 5.44, 15.81], [-0.03, 2.74, 17.12], [-8.15, 6.86, 17.68], [2.71, 4.11, 17.66], [-2.75, 2.76, 7.07], [4.17, 5.49, 8.03], [1.32, 5.5, 8.02], [-5.5, 2.75, 8.98], [-2.75, 1.39, 9.91], [-2.75, 4.11, 9.91], [0.0, 5.5, 10.93], [-4.12, 2.75, 11.9], [-1.37, 2.75, 11.89], [2.75, 5.48, 12.93], [-5.5, 4.11, 13.83], [0.0, 6.87, 13.83], [-2.7, 2.71, 14.91], [4.12, 5.52, 15.8], [1.38, 5.55, 15.77], [-0.05, 8.21, 16.85], [2.75, 6.84, 17.9], [-2.8, 4.08, 17.59], [-8.61, 7.18, 33.07], [2.6, 4.22, 33.25], [-0.63, 4.69, 32.72], [0.93, 3.14, 31.57], [-8.43, 7.01, 30.57], [2.06, 4.76, 29.99], [-0.5, 4.58, 29.84], [0.66, 6.17, 28.15], [-7.41, 8.74, 28.02], [0.32, 3.75, 27.37], [1.9, 2.16, 26.39], [0.73, 6.06, 25.41], [2.97, 3.82, 24.75], [0.39, 3.65, 24.63], [1.56, 5.24, 22.93], [-0.99, 5.08, 22.83], [1.26, 2.8, 22.19], [-8.14, 6.6, 21.25], [1.6, 5.13, 20.0], [-7.11, 8.31, 19.77], [1.36, 2.62, 19.63], [-5.86, 9.93, 33.07], [-0.15, 1.48, 33.25], [-3.37, 1.95, 32.72], [3.68, 5.88, 31.57], [-5.68, 9.75, 30.57], [-0.69, 2.01, 29.99], [-3.25, 1.83, 29.84], [-2.09, 3.42, 28.15], [-10.16, 6.0, 28.02], [3.07, 6.5, 27.37], [4.64, 4.91, 26.39], [-2.02, 3.32, 25.41], [0.22, 1.07, 24.75], [3.14, 6.4, 24.63], [-1.19, 2.48, 22.94], [-3.76, 2.3, 22.83], [3.96, 5.54, 22.16], [-5.38, 9.44, 21.18], [-1.11, 2.35, 20.19], [-9.82, 5.58, 19.47], [4.15, 5.37, 19.56], [-0.37, 7.18, 33.07], [-5.64, 4.22, 33.25], [-8.87, 4.69, 32.72], [-1.81, 8.63, 31.57], [-0.19, 7.01, 30.57], [-6.18, 4.76, 29.99], [-8.74, 4.58, 29.84], [-7.58, 6.17, 28.15], [-4.67, 3.25, 28.02], [-2.43, 9.25, 27.37], [-0.85, 7.65, 26.39], [-7.51, 6.06, 25.41], [-5.27, 3.82, 24.75], [-2.36, 9.14, 24.63], [-6.7, 5.24, 22.98], [-9.27, 5.03, 22.82], [-1.51, 8.36, 22.13], [0.1, 6.7, 21.21], [-6.55, 5.19, 19.8], [-4.19, 2.87, 19.7], [-1.28, 8.12, 19.56], [-3.11, 4.44, 33.07], [-2.9, 6.97, 33.25], [-6.12, 7.44, 32.72], [-4.56, 5.88, 31.57], [-2.93, 4.26, 30.57], [-3.44, 7.51, 29.99], [-6.0, 7.32, 29.84], [-4.84, 8.91, 28.15], [-1.92, 6.0, 28.02], [-5.17, 6.5, 27.37], [-3.6, 4.91, 26.39], [-4.76, 8.81, 25.41], [-2.53, 6.57, 24.75], [-5.1, 6.4, 24.63], [-3.94, 7.98, 22.93], [-6.49, 7.79, 22.83], [-4.32, 5.57, 22.13], [-2.63, 3.99, 21.3], [-3.78, 7.89, 20.07], [-1.43, 5.49, 19.54], [-4.06, 5.42, 19.58]], "relaxed_positions_A": [[-2.75, 8.25, 7.07], [-1.32, 5.49, 8.03], [-4.17, 5.5, 8.02], [-5.5, 8.24, 8.98], [-2.75, 6.88, 9.91], [-2.75, 9.6, 9.91], [-5.49, 5.5, 10.93], [-4.12, 8.24, 11.9], [-1.37, 8.24, 11.89], [-2.74, 5.47, 12.89], [-5.51, 9.61, 13.84], [-5.51, 6.86, 13.81], [-2.77, 8.25, 14.78], [-1.38, 5.48, 15.69], [-4.13, 5.53, 15.68], [-5.42, 8.23, 16.92], [-2.76, 6.86, 17.58], [-8.19, 4.09, 17.71], [2.74, 2.76, 7.07], [-6.81, 5.49, 8.03], [-9.67, 5.5, 8.02], [-0.0, 2.75, 8.98], [-8.24, 6.88, 9.91], [2.74, 4.11, 9.91], [0.0, 0.0, 10.93], [1.38, 2.75, 11.9], [-6.86, 8.24, 11.89], [-8.25, 5.51, 12.88], [0.02, 4.12, 13.82], [0.02, 1.38, 13.84], [2.74, 2.72, 14.88], [-6.87, 5.47, 15.7], [-9.61, 5.44, 15.75], [-0.03, 2.73, 17.01], [-8.19, 6.86, 17.61], [2.72, 4.1, 17.59], [-2.75, 2.76, 7.07], [4.17, 5.49, 8.03], [1.32, 5.5, 8.02], [-5.5, 2.75, 8.98], [-2.75, 1.39, 9.91], [-2.75, 4.11, 9.91], [0.0, 5.5, 10.93], [-4.12, 2.75, 11.9], [-1.37, 2.75, 11.89], [2.75, 5.48, 12.91], [-5.49, 4.11, 13.8], [-0.0, 6.87, 13.8], [-2.71, 2.71, 14.87], [4.13, 5.51, 15.76], [1.39, 5.52, 15.73], [-0.04, 8.22, 16.78], [2.74, 6.82, 17.8], [-2.78, 4.1, 17.56], [-8.6, 7.19, 33.01], [2.6, 4.23, 33.19], [-0.62, 4.71, 32.66], [0.94, 3.15, 31.51], [-8.42, 7.02, 30.52], [2.06, 4.77, 29.93], [-0.5, 4.59, 29.78], [0.66, 6.18, 28.09], [-7.41, 8.75, 27.96], [0.32, 3.76, 27.31], [1.9, 2.17, 26.33], [0.73, 6.07, 25.35], [2.97, 3.83, 24.69], [0.39, 3.66, 24.57], [1.54, 5.27, 22.85], [-1.01, 5.09, 22.76], [1.24, 2.81, 22.12], [-8.13, 6.6, 21.15], [1.6, 5.14, 19.96], [-7.06, 8.31, 19.67], [1.39, 2.63, 19.56], [-5.86, 9.94, 33.01], [-0.14, 1.49, 33.19], [-3.37, 1.96, 32.66], [3.69, 5.89, 31.51], [-5.68, 9.76, 30.52], [-0.68, 2.02, 29.93], [-3.24, 1.84, 29.78], [-2.09, 3.43, 28.09], [-10.16, 6.01, 27.96], [3.07, 6.51, 27.31], [4.65, 4.92, 26.33], [-2.01, 3.33, 25.35], [0.23, 1.08, 24.69], [3.14, 6.41, 24.57], [-1.2, 2.51, 22.87], [-3.76, 2.33, 22.77], [3.95, 5.57, 22.09], [-5.38, 9.47, 21.12], [-1.1, 2.37, 20.08], [-9.84, 5.58, 19.38], [4.12, 5.39, 19.49], [-0.36, 7.19, 33.01], [-5.64, 4.23, 33.19], [-8.86, 4.71, 32.66], [-1.81, 8.64, 31.51], [-0.18, 7.02, 30.52], [-6.18, 4.77, 29.93], [-8.74, 4.59, 29.78], [-7.58, 6.18, 28.09], [-4.66, 3.26, 27.96], [-2.42, 9.26, 27.31], [-0.85, 7.66, 26.33], [-7.51, 6.07, 25.35], [-5.27, 3.83, 24.69], [-2.35, 9.15, 24.57], [-6.71, 5.27, 22.93], [-9.27, 5.06, 22.76], [-1.54, 8.41, 22.06], [0.09, 6.73, 21.16], [-6.54, 5.21, 19.67], [-4.21, 2.87, 19.61], [-1.3, 8.14, 19.5], [-3.11, 4.45, 33.01], [-2.89, 6.98, 33.19], [-6.11, 7.45, 32.66], [-4.55, 5.89, 31.51], [-2.93, 4.27, 30.52], [-3.43, 7.52, 29.93], [-5.99, 7.33, 29.78], [-4.83, 8.92, 28.09], [-1.92, 6.01, 27.96], [-5.17, 6.51, 27.31], [-3.59, 4.92, 26.33], [-4.76, 8.82, 25.35], [-2.52, 6.58, 24.69], [-5.1, 6.41, 24.57], [-3.96, 8.01, 22.86], [-6.51, 7.81, 22.75], [-4.33, 5.59, 22.06], [-2.63, 4.0, 21.2], [-3.79, 7.91, 19.99], [-1.39, 5.51, 19.48], [-4.04, 5.43, 19.51]], "largest_force_eV_per_A": 0.019}, "run_times": ["structure search with the learned potential PET-MAD and D3 (138 atoms): 371 s on 16 vCPUs (AMD EPYC).", "r²SCAN+rVV10 relaxation of a slab in our DFT code, 7 runs (54 to 138 atoms): 76 to 549 s each on 16 vCPUs (AMD EPYC).", "r²SCAN+rVV10 single point of a slab in our DFT code, 3 runs (138 atoms): 300 to 331 s each on 60 vCPUs (AMD EPYC, Intel Xeon).", "r²SCAN+rVV10 single point of a slab in our DFT code, 4 runs (54 to 84 atoms): 59 to 124 s each on 16 vCPUs (AMD EPYC)."]}